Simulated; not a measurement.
{"formula": "SrCa4Sn15", "space_group": "P4/mmm", "property": "Mössbauer parameters", "of": {"nucleus": "119Sn"}, "method": {"name": "r²SCAN", "program": "dft", "known_error": "In our tests its isomer shifts missed 27 measured ones by 0.12 mm/s on average, and its splittings were typically a quarter off, and too large for tin(II)."}, "notes": ["The parameters are for atoms at rest. Velocities are for the γ ray of 23.87 keV. The splitting has the sign of eQVzz, for the excited level's tabulated quadrupole moment Q of −132 mb (Stone, IAEA, INDC(NDS)-0833, 2021). A site's number counts its element's sites in the structure's order.", "The isomer shift is against CaSnO₃ or SnO₂, from the density at the nucleus by a straight line that is fitted to the measured shifts of 27 sites. How well it ranks similar crystals hasn't been tested.", "Spin–orbit coupling is left out, which can move the gradients at and beside Sn. In our tests it moved some heavy elements' by next to nothing, and Bi's in Bi₂Se₃ by over half.", "The remaining notes are on the crystal's structure and ground state.", "r²SCAN puts grey tin, the reference for Sn, about 0.1 eV per atom too far below white tin, the metal (against the real difference in Mehl et al., arXiv:2010.07168). So a metal's formation energy can be about 0.1 eV too high for each Sn atom, as our fit to measured intermetallics also finds, with a wide scatter. That changes its energy above the hull only where elemental Sn is a competing phase."], "values": {"sites": {"Sn1": {"isomer_shift_mm_per_s": 2.62, "quadrupole_splitting_mm_per_s": -1.34, "Vzz_1e21_V_per_m2": 16.2, "asymmetry": 0, "Vzz_axis": "along c"}, "Sn2": {"isomer_shift_mm_per_s": 2.59, "quadrupole_splitting_mm_per_s": -1.07, "Vzz_1e21_V_per_m2": 13.0, "asymmetry": 0.02, "Vzz_axis": "at right angles to c"}, "Sn3": {"isomer_shift_mm_per_s": 2.58, "quadrupole_splitting_mm_per_s": -0.98, "Vzz_1e21_V_per_m2": 11.8, "asymmetry": 0, "Vzz_axis": "along c"}, "Sn4": {"isomer_shift_mm_per_s": 2.59, "quadrupole_splitting_mm_per_s": -1.04, "Vzz_1e21_V_per_m2": 12.5, "asymmetry": 0, "Vzz_axis": "along c"}, "Sn5": {"isomer_shift_mm_per_s": 2.59, "quadrupole_splitting_mm_per_s": -1.09, "Vzz_1e21_V_per_m2": 13.1, "asymmetry": 0.03, "Vzz_axis": "at right angles to c"}, "Sn6": {"isomer_shift_mm_per_s": 2.59, "quadrupole_splitting_mm_per_s": -1.08, "Vzz_1e21_V_per_m2": 13.1, "asymmetry": 0.01, "Vzz_axis": "at right angles to c"}}, "mean_isomer_shift_mm_per_s": 2.59}, "structure": {"cell": {"a": 4.76, "c": 23.787}, "sites": [["Sr", "1a", 0, 0, 0], ["Ca", "2g", 0, 0, 0.2025], ["Ca", "2g", 0, 0, 0.4008], ["Sn", "1c", 0.5, 0.5, 0], ["Sn", "2e", 0, 0.5, 0.5], ["Sn", "2h", 0.5, 0.5, 0.2026], ["Sn", "2h", 0.5, 0.5, 0.401], ["Sn", "4i", 0, 0.5, 0.1037], ["Sn", "4i", 0, 0.5, 0.3018]], "relaxed_in": "r²SCAN", "starting_structure": "a calculated one from the Alexandria database"}, "ground_state": {"method": "r²SCAN", "program": "dft", "energy_above_hull_meV_per_atom": 60, "magnetic_order": "none"}, "notes_on_the_results": {"notes": ["By Löwdin's projections, Sn1's valence shell holds 1.51 s and 2.44 p electrons, of which the p orbital along the axis of Vzz holds 0.69 electrons, and the two across it 0.88 each on average; Sn5's valence shell holds 1.54 s and 2.50 p electrons, of which the p orbital along the axis of Vzz holds 0.71 electrons, and the two across it 0.89 each on average; Sn6's valence shell holds 1.58 s and 2.55 p electrons, of which the p orbital along the axis of Vzz holds 0.72 electrons, and the two across it 0.91 each on average. These counts move charge from anions to cations, so they compare only between sites with like neighbours, and to about 0.03 electron. In our tests an imbalance of under 0.2 electron followed the gradient poorly. In a few test crystals an s electron was worth about +3.6 mm/s of shift, and a p electron −0.4."]}, "run_times": {"this_property": ["r²SCAN single point with electric field gradients, 2 runs (20 atoms): 14 s (256 k-points) and 17 s (392 k-points) on 16 vCPUs (AMD EPYC).", "r²SCAN single point (20 atoms, 392 k-points): 37 s on 16 vCPUs (AMD EPYC).", "Together these used 18 vCPU-minutes."]}}